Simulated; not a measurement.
{"formula": "Ca2LaNiPt8", "space_group": "R-3m", "property": "relaxed structure and formation energy", "method": {"name": "r²SCAN", "program": "our DFT code", "known_error": "On magnetic metals in our tests, it missed measured formation enthalpies by 0.08 eV per atom and volumes by 2% on average. Its competing phases and elements may have used any of our builds. Put on one zero, their energies agreed within 0.13 meV per atom in nine of ten, but about one magnetic run in fifty ended in another state."}, "notes": ["A learned potential took the relaxation's first steps, and DFT finished it. No distortion of lower symmetry was looked for, except any that an order of spins or orbitals brings, so the crystal may be unstable against one.", "The values with spin–orbit coupling rest on a further run, with no atom moved and the spins started along c. All the others leave it out. In our tests on six compounds, our DFT code and VASP differed by 0.01 eV per atom on average in the coupling's effect on the formation energy.", "The hull is built from a list of measured and predicted phases of these elements, in the same method. Most of those were relaxed by a learned potential and then loosely by DFT, which in a few left the potential's cell as it was.", "In our tests the cohesive energies of 22 transition metals missed by 0.4 eV per atom on average, and a compound carries its elements' errors in proportion.", "The states at the Fermi level are averaged over about 0.1 eV.", "A label such as Pt1 counts that element's sites, in the structure's order.", "The formation energy is relative to fcc Ca, double hcp La, ferromagnetic fcc Ni and fcc Pt.", "Our list of phases has no other structure of this formula, so none was compared."], "caution": "Some of these results are doubtful; see the notes after them.", "structure": {"cell": {"a": 5.398, "c": 25.853}, "sites": [["Ca", "6c", 0, 0, 0.1427], ["La", "3a", 0, 0, 0], ["Ni", "3b", 0, 0, 0.5], ["Pt", "6c", 0, 0, 0.3323], ["Pt", "18h", 0.1666, 0.8334, 0.2457]], "relaxed_in": "r²SCAN", "before_relaxation": {"source": "a calculated one from the Open Quantum Materials Database", "space_group": "R-3m", "cell": {"a": 5.436, "c": 26.105}, "sites": [["Ca", "6c", 0, 0, 0.1424], ["La", "3a", 0, 0, 0], ["Ni", "3b", 0, 0, 0.5], ["Pt", "6c", 0, 0, 0.3324], ["Pt", "18h", 0.1667, 0.8333, 0.2459]]}}, "values": {"formation_energy_eV_per_atom": -0.857, "energy_above_hull_meV_per_atom": 43, "cohesive_energy_eV_per_atom": 5.71, "band_gap_eV": 0.0, "states_at_fermi_level_per_eV_per_atom": 0.64, "unenhanced_sommerfeld_coefficient_mJ_per_K2_per_mol_of_atoms": 1.5, "density_g_per_cm3": 14.04, "volume_Å3_per_atom": 18.13, "magnetic_order": "antiferromagnetic", "kind_of_order_is_decided_in_this_method": false, "net_moment_μB_per_formula_unit": 0.0, "formation_energy_with_spin_orbit_eV_per_atom": -0.83, "band_gap_with_spin_orbit_eV": 0.0, "states_at_fermi_level_with_spin_orbit_per_eV_per_atom": 0.63, "dimensions_of_bonding": 3, "is_polar": false, "nearest_neighbours_Å": {"Ni–Pt": 2.57, "Pt–Pt": 2.7, "Ca–Pt": 3.05, "La–Pt": 3.12}, "neighbours": {"Ca": "9 Pt (6 at 3.05 and 3 at 3.09 Å), 3 Ni at 3.18 Å, 3 Ca at 3.35 Å and 1 La at 3.69 Å", "La": "18 Pt (6 at 3.12 and 12 at 3.52 Å) and 2 Ca at 3.69 Å", "Ni": "6 Pt at 2.57 Å and 6 Ca at 3.18 Å [icosahedron]", "Pt1": "9 Pt (3 at 2.73, 3 at 2.77 and 3 at 3.12 Å) and 3 La at 3.12 Å", "Pt2": "1 Ni at 2.57 Å, 6 Pt (4 at 2.70, 1 at 2.73 and 1 at 2.77 Å), 3 Ca (2 at 3.05 and 1 at 3.09 Å) and 2 La at 3.52 Å [icosahedron]"}, "lowest_mixture_of_other_formulas": [{"formula": "CaPt2", "space_group": "Fd-3m", "share_of_atoms": 0.5, "formation_energy_eV_per_atom": -1.024, "structure_is_from": "the Materials Project"}, {"formula": "LaNiPt4", "space_group": "P6/mmm", "share_of_atoms": 0.5, "formation_energy_eV_per_atom": -0.775, "structure_is_by_analogy": true}], "energy_above_that_mixture_meV_per_atom": 43}, "notes_on_the_results": {"notes": ["The magnetic order is undecided, since the lowest states are too close to rank with confidence. DFT often gives a metal weak moments that the real one lacks, so this one's may not be real.", "Spin–orbit coupling takes its largest spin moment from 0.34 to 0.03 μB."]}, "run_times": {"relaxation_and_ground_state": ["The learned potential PET-OMat, first guess at the structure, which DFT may not use (12 atoms): 10 s on 4 vCPUs (Intel Xeon).", "Our DFT code, r²SCAN single point, 5 runs (12 atoms): from 10 s (196 k-points, light settings) to 33 s (200 k-points, spin-polarised, light settings) on 4 vCPUs (Intel Xeon), summing to 1.7 min.", "Our DFT code, r²SCAN single point, 8 runs (spin-polarised): from 13 s (24 atoms, 98 k-points, light settings) to 2.0 min (24 atoms, 100 k-points, light settings) on 16 vCPUs, summing to 6.9 min.", "Our DFT code, r²SCAN relaxation, 4 runs: from 10 s (12 atoms, 500 k-points, 4 steps) to 75 s (24 atoms, 96 k-points, spin-polarised, 4 steps) on 16 vCPUs (Intel Xeon), summing to 1.9 min.", "Our DFT code, r²SCAN relaxation, 2 runs (24 atoms, 96 k-points, spin-polarised, 4 steps): 20 min each on 32 vCPUs (Intel Xeon).", "Our DFT code, r²SCAN single point, 2 runs (24 atoms, 225 k-points, spin-polarised): 8.9 to 12 min each on 32 vCPUs (Intel Xeon).", "Our DFT code, r²SCAN single point with band energies (24 atoms, 256 k-points, bands at 174 k-points, spin-polarised): 1.9 min on 16 vCPUs (AMD EPYC).", "Our DFT code, r²SCAN single point with density of states (24 atoms, 48 k-points, 384-point k-mesh for the density of states, spin-polarised): 1.9 min on 16 vCPUs (Intel Xeon).", "Our DFT code, r²SCAN+SOC single point with density of states, 2 runs (24 atoms, 48 k-points, 384-point k-mesh for the density of states): 4.6 to 7.4 min each on 16 vCPUs.", "Our DFT code, r²SCAN+SOC single point with density of states (24 atoms, 48 k-points, 384-point k-mesh for the density of states): 73 min on 32 vCPUs (Intel Xeon).", "Together these used 79 vCPU-hours."]}}